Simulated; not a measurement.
{"formula": "Ba3Ag2Ga9", "space_group": "Immm", "property": "electric field gradients and quadrupole couplings", "method": {"name": "r²SCAN", "program": "dft", "known_error": "In our tests on 74 crystals, 83 quadrupole couplings of various elements lay typically 10% from the measured ones, and within 25% four times in five, though small ones can be far off."}, "notes": ["The gradients are for atoms at rest. Vzz is the tensor's principal value of largest size. A coupling is the size of eQVzz/h, for the isotope's tabulated quadrupole moment Q (Stone, IAEA, INDC(NDS)-0833, 2021). A site's number counts its element's sites in the structure's order."], "caution": "Some of these results are doubtful; see the notes after them.", "values": {"sites": {"Ba1": {"Vzz_1e21_V_per_m2": -2.54, "asymmetry": 0.51, "isotope": "137Ba", "quadrupole_coupling_size_MHz": 14.5, "highest_NQR_line_MHz": 7.56}, "Ba2": {"Vzz_1e21_V_per_m2": -4.21, "asymmetry": 0.72, "isotope": "137Ba", "quadrupole_coupling_size_MHz": 24.0, "highest_NQR_line_MHz": 13.0}, "Ag": {"Vzz_1e21_V_per_m2": -2.27, "asymmetry": 0.44}, "Ga1": {"Vzz_1e21_V_per_m2": 2.81, "asymmetry": 0.13, "Vzz_axis": "along b", "isotope": "69Ga", "quadrupole_coupling_size_MHz": 11.6, "highest_NQR_line_MHz": 5.82}, "Ga2": {"Vzz_1e21_V_per_m2": 6.22, "asymmetry": 0.73, "Vzz_axis": "at 78° to its shortest bond (to Ga)", "isotope": "69Ga", "quadrupole_coupling_size_MHz": 25.7, "highest_NQR_line_MHz": 14.0}, "Ga3": {"Vzz_1e21_V_per_m2": -2.3, "asymmetry": 0.33, "Vzz_axis": "along a", "isotope": "69Ga", "quadrupole_coupling_size_MHz": 9.49, "highest_NQR_line_MHz": 4.83}}}, "structure": {"cell": {"a": 4.598, "b": 10.025, "c": 13.886}, "sites": [["Ba", "2a", 0, 0, 0], ["Ba", "4i", 0, 0, 0.3073], ["Ag", "4h", 0, 0.2048, 0.5], ["Ga", "2d", 0.5, 0, 0.5], ["Ga", "8l", 0, 0.2713, 0.1482], ["Ga", "8l", 0, 0.3632, 0.3377]], "relaxed_in": "r²SCAN", "starting_structure": "a calculated one from the Alexandria database"}, "ground_state": {"method": "r²SCAN", "program": "dft", "energy_above_hull_meV_per_atom": 94, "magnetic_order": "none"}, "notes_on_the_results": {"notes": ["At Ga1, a coarser mesh of k-points changes the gradient by 6%.", "By Löwdin's projections, Ga1's p orbital along the axis of Vzz holds 0.64 electrons, and the two across it 0.71 each on average; Ga2's p orbital along the axis of Vzz holds 0.60 electrons, and the two across it 0.71 each on average; Ga3's p orbital along the axis of Vzz holds 0.73 electrons, and the two across it 0.71 each on average. These counts move charge from anions to cations, so they compare only between sites with like neighbours, and to about 0.03 electron. In our tests an imbalance of under 0.2 electron followed the gradient poorly.", "At Ba1, Ba2 and Ag, a coarser mesh of k-points may change the gradient by up to a quarter, or by 0.04 × 10²¹ V/m² where it is small."]}, "run_times": {"this_property": ["r²SCAN single point with electric field gradients, 2 runs (14 atoms): 15 s (288 k-points) and 33 s (675 k-points) on 16 vCPUs (Intel Xeon).", "r²SCAN single point (14 atoms, 288 k-points): 36 s on 16 vCPUs (Intel Xeon).", "Together these used 22 vCPU-minutes."]}}